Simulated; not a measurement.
{"formula": "BaCaO2", "space_group": "Pnma", "property": "refractive index and optical absorption", "method": {"name": "r²SCAN by independent particles, moved to HSE06's gap, without excitons, local fields, phonons or spin–orbit coupling", "program": "dft", "known_error": "In our tests on 54 crystals with direct gaps over 1.2 eV, it missed the refractive index measured below the gap by 3% on average, while Abbe numbers were about a quarter too high, and absorption near the edge was often only half the measured."}, "notes": ["The onsets rest on HSE06's gap, which is too narrow in such oxides, and leave out excitons, which lower a real edge and so take back some of that error: little of it in MgO, and more than all of it in cubic Li₂O.", "The remaining notes are on the crystal's structure and ground state.", "The gap in r²SCAN is typically 20 to 30% too narrow, by our tests."], "structure": {"cell": {"a": 6.256, "b": 3.713, "c": 12.127}, "sites": [["Ba", "4c", 0.0896, 0.25, 0.1421], ["Ca", "4c", 0.413, 0.25, 0.8926], ["O", "4c", 0.1561, 0.25, 0.752], ["O", "4c", 0.2158, 0.25, 0.4817]], "relaxed_in": "r²SCAN", "starting_structure": "a calculated one from the Materials Project"}, "values": {"refractive_index_at_long_wavelengths": 1.9, "electronic_permittivity": 3.61, "refractive_index_at_589_nm": 1.94, "refractive_index_at_589_nm_by_polarisation": {"along a": 1.94, "along b": 1.96, "along c": 1.92}, "birefringence_at_long_wavelengths": 0.029, "birefringence_at_589_nm": 0.032, "abbe_number": 34, "onset_of_direct_absorption_at_1_per_μm_eV": 4.96, "onset_above_band_gap_eV": 0.69, "onset_of_direct_absorption_at_10_per_μm_eV": 5.3, "direct_absorption_at_589_nm_per_μm": 0, "efficiency_of_an_ideal_solar_cell_0.5_μm_thick_by_direct_absorption_percent": 0.0}, "ground_state": {"method": "r²SCAN", "program": "dft", "energy_above_hull_meV_per_atom": 59, "magnetic_order": "none"}, "notes_on_the_results": {"notes": ["Every transition is moved up by 0.96 eV, which makes the least direct gap 4.27 eV, as in HSE06. That is also its band gap.", "The transition across r²SCAN's least direct gap, at Γ, is forbidden or nearly so: its Kane energy 2|p|²/m is under 0.01 eV. The first transition at that point whose mean Kane energy is 1 eV or more lies 1.04 eV higher.", "Direct absorption that is under 1 per μm, but can still matter in a thick piece, begins at the least direct gap of 4.27 eV.", "Some polarisation reaches 1 per μm at 4.40 eV, and at 5.05 eV all of them do, a spread of 0.65 eV. By axis, it is first reached at 4.40 eV along a, 4.86 eV along b and 4.98 eV along c. In between, the strongest absorption falls back to 0.91 per μm, at 4.85 eV.", "Up to 11 eV, the mean ε₂, smoothed, has a peak of 4.9 at 9.2 eV."]}, "run_times": {"this_property": ["HSE06 single point with band energies (16 atoms, 30 k-points, bands at 5 k-points): 19 s on 16 vCPUs (AMD EPYC).", "r²SCAN single point with independent-particle optics, 2 runs (16 atoms, 64 k-points): 13 s (1 k-point for the optics, 68 empty bands) and 6.9 min (97 empty bands) on 4 vCPUs (AMD EPYC).", "Together these used 34 vCPU-minutes."]}}